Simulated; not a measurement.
{"formula": "Hf2Ni2Ir4B", "space_group": "I4/mmm", "property": "optical response and colour of a metal", "method": {"name": "r²SCAN", "program": "dft", "known_error": "In our tests on 21 metals, its reflectance near 633 nm missed the measured one by 4 percentage points in the median, but by 19 to 28 in copper, TiN and AuAl₂, and in an earlier test by 38 in VN."}, "notes": ["The spectrum is that of independent particles, without local fields or spin–orbit coupling. The free electrons' damping isn't calculated, but taken as 0.1 eV. The transitions between bands are smeared by 0.1 eV, and their lifetimes, which would smooth peaks and dips, are left out.", "A reflectance is a flat surface's at normal incidence, and the colour is that of its mirror reflection in daylight. They and ε are means over polarisations. The film is free-standing and has that mean ε, and the sunlight is AM1.5G. The sphere is far smaller than the wavelength, and a value for a range is a mean over photon energy.", "These are the figures of the magnetic order that is given, and can change much with that order. The plasma energy and colour can be far off if the moments are false.", "The lowest plasmon is taken as the first energy at which ε₁ rises through zero with an ε₂ under 2, or under 5 if that zero is sharp. The strongest peak of energy loss can lie far higher. Over 8 eV ε₁ often grazes zero, so the plasmon can be many eV wide, and another zero could have counted. Its energy hasn't been tested against measurement."], "caution": "The crystal's structure or ground state is in some doubt; see the notes after the results.", "values": {"unscreened_plasma_energy_of_free_electrons_eV": 2.81, "least_unscreened_plasma_energy_over_polarisations_eV": 2.14, "polarisation_of_plasmon_and_onset": "across c", "lowest_plasmon_eV": 14.52, "interband_onset_eV": null, "reflectance_percent": {"450 nm": 54, "550 nm": 55, "633 nm": 53, "650 nm": 53}, "permittivity_at_633_nm": {"ε1": 17, "ε2": 28}, "interband_ε2": {"0.5 eV": 35, "0.75 eV": 34, "1 eV": 29, "1.25 eV": 22, "1.5 eV": 20, "2 eV": 28, "3 eV": 23, "5 eV": 12}, "colour_CIELAB": {"L*": 79, "a*": -2, "b*": 1, "C*": 2}, "sunlight_absorbed_by_an_opaque_piece_percent": 46, "daylight_through_a_10_nm_film_percent": 14, "width_of_hyperbolic_range_eV": 0.0, "absorption_of_a_small_sphere_in_water_um2_per_um3": {"400 to 700 nm": 8.5, "700 to 1350 nm": 3.8}, "mean_interband_ε2_from_800_to_2500_nm": 27}, "structure": {"cell": {"a": 5.673, "c": 7.694}, "sites": [["Hf", "4d", 0, 0.5, 0.25], ["Ni", "4e", 0, 0, 0.2596], ["Ir", "8h", 0.2572, 0.2572, 0], ["B", "2a", 0, 0, 0]], "relaxed_in": "r²SCAN", "starting_structure": "a guess, made by putting other elements into another crystal's structure, and relaxing or resizing it with learned potentials"}, "ground_state": {"method": "r²SCAN", "program": "dft", "energy_above_hull_meV_per_atom": 0, "magnetic_order": "antiferromagnetic", "kind_of_order_is_decided_in_this_method": false}, "notes_on_the_results": {"notes": ["The free electrons' plasma energy is 2.81 eV (3.1 across c and 2.1 along c). The plasmon is given for light polarised across c, where the crystal conducts best. That polarisation's ε₁ first rises through zero at 0.56 eV, but with an ε₂ of 42 that is too damped to count as a plasmon. The lowest zero that is sharp, or has little loss, is the plasmon at 14.52 eV.", "Up to 8 eV, the mean ε₂ of the transitions between bands has a local peak of 32 at 2.2 eV. For light polarised across c, the ε₂ of the transitions between bands is already over 1 at 0.3 eV, the lowest energy that is looked at, so no onset is given. A clear window, in which it stays under 1 just above the plasmon, is looked for only where the plasmon lies under 5 eV.", "At 633 nm, by axis, ε is 13 + 21i across c and 24 + 42i along c. Depending on the polarisation, it reflects 49% across c and 61% along c, a contrast of 12 points.", "The absorption of a small sphere of it in water has no strong, clear peak between 0.5 and 5 eV, but rises to 42 μm² per μm³ by 5 eV. The sphere's plasmon needs ε₁ near −3.5 and a small ε₂.", "From 4.82 eV to 5.97 eV, ε₁ is negative for one polarisation and positive for another, and that is the widest of several such stretches. But to count as hyperbolic it has to be larger in size than ε₂ in both, and no such range is 0.05 eV wide. Within that stretch it comes nearest at 5.40 eV, where ε is −2.8 + 9.7i across c and 1.8 + 11i along c.", "The remaining notes are on the crystal's structure and ground state.", "The magnetic order is undecided, since the lowest states are too close to rank with confidence. DFT often gives a metal weak moments that the real one lacks, so this one's may not be real."]}, "run_times": {"this_property": ["r²SCAN single point with independent-particle optics (9 atoms, 9×9×9 k-mesh, 159 bands, k·p interpolation between the k-points, spin-polarised): 5.4 min on 4 vCPUs (AMD EPYC)."]}}